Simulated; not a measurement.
{"formula": "CaMn2B6", "space_group": "Immm", "property": "electric field gradients and quadrupole couplings", "method": {"name": "r²SCAN", "program": "dft", "known_error": "In our tests on 74 crystals, none a known magnet or with a U, 83 quadrupole couplings lay typically 10% from the measured ones, but small ones can be far off, and in four salts with nearly degenerate d orbitals Fe's Mössbauer splittings were mostly 1.6 to 3 times too large."}, "notes": ["The gradients are for atoms at rest. Vzz is the tensor's principal value of largest size. A coupling is the size of eQVzz/h, for the isotope's tabulated quadrupole moment Q (Stone, IAEA, INDC(NDS)-0833, 2021). A site's number counts its element's sites in the structure's order.", "The gradients are those of the magnetic state, whose order, uneven filling of the orbitals or slight distortion can give a site a gradient or an asymmetry that the structure's symmetry forbids. Where it makes a site's atoms differ, the largest is given. An NQR line leaves out the hyperfine field of that order, which would split it.", "The remaining notes are on the crystal's structure and ground state.", "r²SCAN can give a metal moments that are too large, or that the real one lacks, and can choose the wrong order."], "caution": "Some of these results are doubtful; see the notes after them.", "structure": {"cell": {"a": 3.066, "b": 6.56, "c": 8.244}, "sites": [["Ca", "2a", 0, 0, 0], ["Mn", "4j", 0.5, 0, 0.3417], ["B", "4h", 0, 0.1368, 0.5], ["B", "8l", 0, 0.2327, 0.3024]], "relaxed_in": "r²SCAN", "starting_structure": "a calculated one from the Open Quantum Materials Database"}, "values": {"sites": {"Ca": {"Vzz_1e21_V_per_m2": -1.61, "asymmetry": 0.95, "isotope": "43Ca", "quadrupole_coupling_size_MHz": 1.59, "highest_NQR_line_MHz": 0.308}, "Mn": {"Vzz_1e21_V_per_m2": -2.05, "asymmetry": 0.8, "isotope": "55Mn", "quadrupole_coupling_size_MHz": 16.3, "highest_NQR_line_MHz": 4.46}, "B1": {"Vzz_1e21_V_per_m2": 0.61, "asymmetry": 0.57, "Vzz_axis": "along a", "isotope": "11B", "quadrupole_coupling_size_MHz": 0.602, "highest_NQR_line_MHz": 0.317}, "B2": {"Vzz_1e21_V_per_m2": 0.98, "asymmetry": 0.38, "Vzz_axis": "at 69° to its shortest bond (to B)", "isotope": "11B", "quadrupole_coupling_size_MHz": 0.961, "highest_NQR_line_MHz": 0.492}}}, "ground_state": {"method": "r²SCAN", "program": "dft", "energy_above_hull_meV_per_atom": 11, "magnetic_order": "antiferromagnetic"}, "notes_on_the_results": {"notes": ["By Löwdin's projections, B1's p orbital along the axis of Vzz holds 0.87 electrons, and the two across it 0.89 each on average; B2's p orbital along the axis of Vzz holds 0.83 electrons, and the two across it 0.90 each on average. These counts move charge from anions to cations, so they compare only between sites with like neighbours, and to about 0.03 electron. In our tests an imbalance of under 0.2 electron followed the gradient poorly.", "At Ca and Mn, a coarser mesh of k-points may change the gradient by up to a quarter, or by 0.04 × 10²¹ V/m² where it is small.", "Where the asymmetry is near 1, Vzz's sign and axis say little."]}, "run_times": {"this_property": ["r²SCAN single point with electric field gradients, 2 runs (18 atoms, spin-polarised): 16 s (540 k-points) and 27 s (1,176 k-points) on 16 vCPUs (AMD EPYC).", "r²SCAN single point (18 atoms, 540 k-points, spin-polarised): 19 s on 16 vCPUs (AMD EPYC).", "Together these used 17 vCPU-minutes."]}}